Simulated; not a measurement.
{"formula": "CuHfSnS3", "space_group": "Pmma", "property": "relaxed structure and formation energy", "method": {"name": "r²SCAN+rVV10", "program": "dft", "known_error": "On layered crystals in our tests, it missed measured formation enthalpies by 0.08 eV per atom and volumes by 1.9% on average. Its competing phases and elements may have used any of our builds. Put on one zero, their energies agreed within 0.13 meV per atom in nine of ten, but about one magnetic run in fifty ended in another state."}, "notes": ["A learned potential took the relaxation's first steps, and DFT finished it. No distortion of lower symmetry was looked for, except any that an order of spins or orbitals brings, so the crystal may be unstable against one.", "The values with spin–orbit coupling rest on a further run, with no atom moved. All the others leave it out.", "The hull is built from a list of measured and predicted phases of these elements, in the same method. Most of those were relaxed by a learned potential and then loosely by DFT, which in a few left the potential's cell as it was.", "In our tests the cohesive energies of 22 transition metals missed by 0.4 eV per atom on average, and a compound carries its elements' errors in proportion.", "The states at the Fermi level are averaged over about 0.1 eV.", "A label such as S1 counts that element's sites, in the structure's order.", "The formation energy is relative to fcc Cu, hcp Hf, grey Sn and orthorhombic S₈.", "Our list of phases has no other structure of this formula, so none was compared."], "caution": "Some of these results are doubtful; see the notes after them.", "structure": {"cell": {"a": 9.646, "b": 3.553, "c": 7.396}, "sites": [["Cu", "2e", 0.25, 0, 0.0911], ["Hf", "2b", 0, 0.5, 0], ["Sn", "2e", 0.25, 0, 0.4986], ["S", "2f", 0.25, 0.5, 0.8915], ["S", "4i", 0.0441, 0, 0.2425]], "relaxed_in": "r²SCAN+rVV10", "before_relaxation": {"source": "a calculated one from the Alexandria database", "space_group": "P2_1/m", "cell": {"a": 3.579, "b": 9.714, "c": 7.545, "beta": 93.09}, "sites": [["Cu", "2e", 0.4894, 0.25, 0.9125], ["Hf", "2a", 0, 0, 0], ["Sn", "2e", 0.4417, 0.25, 0.5072], ["S", "2e", 0.0139, 0.25, 0.1098], ["S", "4f", 0.4735, 0.0442, 0.7613]]}}, "values": {"formation_energy_eV_per_atom": -0.981, "energy_above_hull_meV_per_atom": 106, "cohesive_energy_eV_per_atom": 4.9, "band_gap_eV": 0.0, "states_at_fermi_level_per_eV_per_atom": 0.21, "unenhanced_sommerfeld_coefficient_mJ_per_K2_per_mol_of_atoms": 0.49, "density_g_per_cm3": 5.99, "volume_Å3_per_atom": 21.12, "magnetic_order": "none", "list_of_orders": [{"order": "parallel spins", "energy_meV_per_magnetic_atom": -3.1}, {"order": "no moments", "energy_meV_per_magnetic_atom": 0}], "formation_energy_with_spin_orbit_eV_per_atom": -0.976, "band_gap_with_spin_orbit_eV": 0.0, "states_at_fermi_level_with_spin_orbit_per_eV_per_atom": 0.21, "dimensions_of_bonding": 2, "is_polar": false, "nearest_neighbours_Å": {"Cu–S": 2.28, "Hf–S": 2.54, "Sn–S": 2.74}, "neighbours": {"Cu": "4 S (2 at 2.28 and 2 at 2.31 Å), 1 Sn at 3.01 Å and 4 Hf at 3.07 Å [CuS₄ tetrahedron, angles 101 to 121°]", "Hf": "6 S (2 at 2.54 and 4 at 2.56 Å), 4 Cu at 3.07 Å and 2 Hf at 3.55 Å [HfS₆ octahedron, angles 86 to 94°]", "Sn": "2 S at 2.74 Å, 1 Cu at 3.01 Å and 2 Sn at 3.55 Å", "S1": "2 Cu at 2.31 Å (101° apart) and 2 Hf at 2.54 Å", "S2": "1 Cu at 2.28 Å, 2 Hf at 2.56 Å and 1 Sn at 2.74 Å"}, "shortest_distances_of_other_pairs_Å": {"Cu–Cu": 3.55}, "lowest_mixture_of_other_formulas": [{"formula": "HfSnS3", "space_group": "Pnma", "share_of_atoms": 0.833, "formation_energy_eV_per_atom": -1.304, "structure_is_from": "the Materials Project"}, {"formula": "Cu", "share_of_atoms": 0.167}], "energy_above_that_mixture_meV_per_atom": 106}, "notes_on_the_results": {"notes": ["The crystal's relaxation began in space group P2_1/m with 12 atoms in the primitive cell, and ended within 0.03 Å of the higher symmetry of space group Pmma.", "Through its 4 S, Cu shares edges with 4 Hf, and corners with 2 Cu (Cu–S–Cu 101°). Through its 6 S, Hf shares edges with 4 Cu and 2 Hf, and corners with 2 Hf (Hf–S–Hf 143°). That count leaves out Sn.", "The strongest bonds, judged by their lengths, form layers, and the shortest contact between those is Sn–S at 3.41 Å.", "This is the lowest state found from two collinear starts. The list's distances and energies, per Sn, are from rougher runs with fewer k-points, on the structure relaxed from parallel spins. With the two compared states relaxed and with the full k-points, none of them keeps its moments."]}, "run_times": {"relaxation_and_ground_state": ["The learned potential PET-MAD, first guess at the structure, which DFT may not use (12 atoms): 13 s on 4 vCPUs (AMD EPYC).", "r²SCAN+rVV10 single point, 2 runs (12 atoms): 13 s (40 k-points, spin-polarised) and 16 s (120 k-points, light settings) on 4 vCPUs (AMD EPYC).", "r²SCAN+rVV10 single point, 2 runs (12 atoms, 120 k-points, spin-polarised, light settings): 9 to 19 s each on 16 vCPUs.", "r²SCAN+rVV10 relaxation, 6 runs (12 atoms): from 15 s (144 k-points, 7 steps) to 58 s (162 k-points, spin-polarised, 9 steps) on 16 vCPUs (AMD EPYC), summing to 3.8 min.", "r²SCAN+rVV10 single point with band energies (12 atoms, 168 k-points, bands at 273 k-points): 18 s on 16 vCPUs (AMD EPYC).", "r²SCAN+rVV10 single point with density of states (12 atoms, 64 k-points, 512-point k-mesh for the density of states): 13 s on 16 vCPUs (AMD EPYC).", "r²SCAN+rVV10+SOC single point with density of states (12 atoms, 64 k-points, 512-point k-mesh for the density of states): 73 s on 16 vCPUs (Intel Xeon).", "Together these used 99 vCPU-minutes."]}}